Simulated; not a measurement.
{"formula": "AgAu2SiTe4", "space_group": "I-42m", "property": "Mössbauer parameters", "of": {"nucleus": "197Au"}, "method": {"name": "r²SCAN+rVV10", "program": "dft", "known_error": "Those of linear gold(I) were 11 to 38% too small, and those of square-planar gold(III) up to 1.9 mm/s off, most of all where the measured one is near zero."}, "notes": ["Spin–orbit coupling is left out, which can move the gradients at and beside Au and Te. In our tests it moved some heavy elements' by next to nothing, and Bi's in Bi₂Se₃ by over half."], "values": {"sites": {"Au": {"isomer_shift_mm_per_s": null, "quadrupole_splitting_mm_per_s": -0.21, "Vzz_1e21_V_per_m2": -1.98, "asymmetry": 0, "Vzz_axis": "along c"}}}, "structure": {"cell": {"a": 6.218, "c": 12.159}, "sites": [["Ag", "2a", 0, 0, 0], ["Au", "4d", 0, 0.5, 0.25], ["Si", "2b", 0, 0, 0.5], ["Te", "8i", 0.2357, 0.2357, 0.378]], "relaxed_in": "r²SCAN+rVV10", "starting_structure": "a calculated one from the Alexandria database"}, "ground_state": {"method": "r²SCAN+rVV10", "program": "dft", "energy_above_hull_meV_per_atom": 76, "magnetic_order": "none"}, "notes_on_the_results": {"notes": ["The parameters are for atoms at rest. Velocities are for the γ ray of 77.3 keV. The splitting has the sign of eQVzz, for the ground level's tabulated quadrupole moment Q of +547 mb (Stone, IAEA, INDC(NDS)-0833, 2021).", "At Au the isomer shift comes out as +0.20 mm/s.", "By Löwdin's projections in the DFT code, Au's d orbitals hold 9.74 electrons, and dxy + dx²−y² − (dxz + dyz)/2 − dz² is +0.01, with z along the axis of Vzz. These counts move charge from anions to cations, so they compare only between sites with like neighbours, and to about 0.03 electron. A positive imbalance makes Vzz more positive, but uneven p orbitals, which aren't counted, often outweigh it.", "The isomer shift is against a source in Pt, from the density at the nucleus by a straight line that is fitted to the measured shifts of 12 sites. It misses those by nearly a fifth of their range, so the shift isn't given as a value."]}, "run_times": {"this_property": ["r²SCAN+rVV10 single point with electric field gradients (8 atoms, 2,025 k-points): 92 s on 4 vCPUs (Intel Xeon).", "r²SCAN+rVV10 single point with electric field gradients on a coarser k-mesh as a check (8 atoms, 800 k-points): 3.1 min on 4 vCPUs (Intel Xeon).", "r²SCAN+rVV10 single point (8 atoms, 392 k-points): 45 s on 4 vCPUs (AMD EPYC).", "Together these used 21 vCPU-minutes."]}}